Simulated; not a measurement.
{"formula": "SrTeS3", "space_group": "Pna2_1", "property": "piezoelectric response", "method": {"name": "r²SCAN+rVV10, from the Berry phases and stresses of strained cells, the Born charges and the vibrations at Γ, at 0 K, with the response to a field in r²SCAN", "program": "dft", "known_error": "In our tests of r²SCAN on three crystals like wurtzite, d₃₃ was 2 to 20% from the measured one, and a soft crystal's coefficients, or those whose electrons' and atoms' parts largely cancel, can be much further off."}, "notes": ["The coefficients are the independent ones of one domain, in Voigt's notation, with x along a and y in the plane of a and b. e is for a held strain, and d for a free crystal. Both change sign in the inverted crystal.", "The values leave out spin–orbit coupling.", "The remaining notes are on the crystal's structure and ground state.", "The gap in r²SCAN+rVV10 is typically 20 to 30% too narrow, by our tests."], "caution": "The crystal's structure or ground state is in some doubt; see the notes after the results.", "values": {"largest_longitudinal_e_C_per_m2": 0.53, "largest_longitudinal_d_pC_per_N": 17.4, "largest_shear_d_pC_per_N": 37.0, "size_of_hydrostatic_d_pC_per_N": 5.8, "largest_longitudinal_g_mV_m_per_N": 132, "largest_thickness_coupling_k2_percent": 4.0, "largest_shear_thickness_coupling_k2_percent": 9.7, "largest_clamped_film_e31f_C_per_m2": 0.33, "largest_harvesting_figure_GPa": 0.87, "e_C_per_m2": {"e15": -0.2, "e24": -0.32, "e31": 0.09, "e32": -0.15, "e33": -0.53}, "d_pC_per_N": {"d15": -13.7, "d24": -37.0, "d31": 6.5, "d32": -0.8, "d33": -11.5}, "elastic_constants_GPa": {"C11": 56.2, "C12": 22.5, "C13": 22.6, "C22": 42.0, "C23": 22.7, "C33": 57.5, "C44": 8.6, "C55": 14.2, "C66": 22.9}}, "structure": {"cell": {"a": 7.684, "b": 6.912, "c": 10.045}, "sites": [["Sr", "4a", 0.1056, 0.0414, 0], ["Te", "4a", 0.04, 0.5381, 0.214], ["S", "4a", 0.0368, 0.3576, 0.4965], ["S", "4a", 0.1714, 0.8205, 0.3036], ["S", "4a", 0.2058, 0.8431, 0.6833]], "relaxed_in": "r²SCAN+rVV10", "starting_structure": "a calculated one from the Alexandria database"}, "ground_state": {"method": "r²SCAN+rVV10", "program": "dft", "energy_above_hull_meV_per_atom": 25, "magnetic_order": "none"}, "notes_on_the_results": {"notes": ["The longitudinal e is largest in size along c, at −0.53 C/m². Of that, +0.25 comes from the electrons with the atoms held, and −0.78 from the atoms' shifts, to which the vibration at 306 cm⁻¹ (80% S and 20% Te, by kinetic energy) gives −0.46.", "A plate's most nearly longitudinal thickness vibration has a coupling k² of up to 4.0%, with the plate's normal along (x, y, z) = (0.00, 0.63, 0.77). Along it, the static permittivity with the cell held is 14.4, and the stiffness against stretching is 47 GPa. A shear thickness vibration's k² is up to 9.7%, with the normal along b. Its motion is along (x, y, z) = (0.00, 0.00, 1.00), with an e of 0.32 C/m² in size and a stiffness at zero field of 8.6 GPa. The static permittivity along that normal is 12.3.", "In a film that its substrate holds in the plane, the transverse coefficient e₃₁,f, which is the charge on its faces for a stretch in the plane, is up to 0.33 C/m² in size, with the film's normal along (x, y, z) = (0.00, 0.87, 0.48). With that normal, e₃₁,f is +0.33 C/m² for a stretch along (x, y, z) = (0.00, −0.48, 0.87), against +0.22 for one across that. Of the +0.33, +0.33 comes from the electrons with the atoms held, and 0.00 from the atoms' shifts. The harvesting figure e₃₁,f²/ε is up to 0.87 GPa, with the normal along (x, y, z) = (0.00, 0.88, 0.47), where the film's relative permittivity is 13.9.", "In size, the largest longitudinal d is 17.4 pC/N, along (x, y, z) = (0.00, 0.72, 0.69). The largest voltage coefficient g of a plate with electrodes on its faces, which is d over the free crystal's permittivity, both along its normal, is 132 mV m/N, along (x, y, z) = (0.00, 0.76, 0.65). The largest shear coefficient of any cut is 37.0 pC/N in size, with the field along b, and the shear in a plane that contains the field. The hydrostatic coefficient, which is the polarisation that an equal pressure on all sides gives, is 5.8 pC/N in size. For a field along the polar axis, in whichever sense gives the larger result, the least of the three principal strain coefficients is −6.5 pC/N.", "The remaining notes are on the crystal's structure and ground state.", "The crystal lies 25 meV per atom above another structure of this formula, one built by analogy with a form of SrSnS₃, in space group P2_12_12_1."]}, "run_times": {"this_property": ["r²SCAN+rVV10 finite-difference Γ-point phonons with their ground state (20 atoms, 36 k-points): 2.1 min on 16 vCPUs (AMD EPYC).", "r²SCAN DFPT permittivity and Born charges with their ground state (20 atoms, 36 k-points, 100-point k-mesh for the density and further k-points of its own for the field's response): 2.1 min on 16 vCPUs (AMD EPYC).", "r²SCAN+rVV10 single point with Berry-phase polarisation, 7 runs (20 atoms, 100 k-points): 16 to 24 s each on 16 vCPUs, summing to 2.4 min.", "Together these used 1.8 vCPU-hours."]}}